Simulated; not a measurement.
{"formula": "Ca2NiP", "space_group": "Amm2", "property": "optical response and colour of a metal", "method": {"name": "r²SCAN", "program": "dft", "known_error": "In our tests on 21 metals, its reflectance near 633 nm missed the measured one by 4 percentage points in the median, but by 19 to 28 in copper, TiN and AuAl₂, and in an earlier test by 38 in VN."}, "notes": ["The spectrum is that of independent particles, without local fields or spin–orbit coupling. The free electrons' damping isn't calculated, but taken as 0.1 eV. The transitions between bands are smeared by 0.1 eV, and their lifetimes, which would smooth peaks and dips, are left out.", "A reflectance is a flat surface's at normal incidence, and the colour is that of its mirror reflection in daylight. They and ε are means over polarisations. The film is free-standing and has that mean ε, and the sunlight is AM1.5G. The sphere is far smaller than the wavelength, and a value for a range is a mean over photon energy. The dip is the lowest clear local minimum from 390 to 750 nm, and its place is only rough.", "These are the figures of the magnetic order that is given, and can change much with that order. The plasma energy and colour can be far off if the moments are false.", "The lowest plasmon is taken as the first energy at which ε₁ rises through zero with an ε₂ under 2, or under 5 if that zero is sharp. The strongest peak of energy loss can lie far higher. Over 8 eV ε₁ often grazes zero, so the plasmon can be many eV wide, and another zero could have counted. Its energy hasn't been tested against measurement."], "caution": "The crystal's structure or ground state is in some doubt; see the notes after the results.", "structure": {"cell": {"a": 4.1, "b": 4.307, "c": 9.818}, "sites": [["Ca", "2a", 0, 0, 0], ["Ca", "2b", 0.5, 0, 0.2885], ["Ni", "2a", 0, 0, 0.6845], ["P", "2b", 0.5, 0, 0.5951]], "relaxed_in": "r²SCAN", "starting_structure": "a calculated one from the Alexandria database"}, "values": {"unscreened_plasma_energy_of_free_electrons_eV": 2.61, "least_unscreened_plasma_energy_over_polarisations_eV": 2.14, "polarisation_of_plasmon_and_onset": "along a", "lowest_plasmon_eV": 13.1, "interband_onset_eV": null, "reflectance_percent": {"450 nm": 31, "550 nm": 44, "633 nm": 42, "650 nm": 43}, "permittivity_at_633_nm": {"ε1": 1.4, "ε2": 11}, "dip_in_reflectance": {"wavelength_nm": 410, "reflectance_percent": 27}, "interband_ε2": {"0.5 eV": 22, "0.75 eV": 16, "1 eV": 12, "1.25 eV": 11, "1.5 eV": 15, "2 eV": 11, "3 eV": 5.6, "5 eV": 5.6}, "colour_CIELAB": {"L*": 72, "a*": -6, "b*": 13, "C*": 15}, "sunlight_absorbed_by_an_opaque_piece_percent": 58, "daylight_through_a_10_nm_film_percent": 39, "width_of_hyperbolic_range_eV": 0.0, "absorption_of_a_small_sphere_in_water_um2_per_um3": {"400 to 700 nm": 23, "700 to 1350 nm": 7.3}, "mean_interband_ε2_from_800_to_2500_nm": 14}, "ground_state": {"method": "r²SCAN", "program": "dft", "energy_above_hull_meV_per_atom": 125, "magnetic_order": "ferromagnetic", "kind_of_order_is_decided_in_this_method": false}, "notes_on_the_results": {"notes": ["The free electrons' plasma energy is 2.61 eV (3.2 along a, 2.4 along b and 2.1 along c). The plasmon is given for light polarised along a, where the crystal conducts best. That polarisation's ε₁ first rises through zero at 0.85 eV, but with an ε₂ of 15 that is too damped to count as a plasmon. The lowest zero that is sharp, or has little loss, is the plasmon at 13.10 eV.", "Up to 8 eV, the mean ε₂ of the transitions between bands has local peaks of 22 at 0.5 eV, 17 at 1.6 eV and 7.2 at 3.5 eV. For light polarised along a, the ε₂ of the transitions between bands is already over 1 at 0.3 eV, the lowest energy that is looked at, so no onset is given. A clear window, in which it stays under 1 just above the plasmon, is looked for only where the plasmon lies under 5 eV.", "At 633 nm, by axis, ε is −5.3 + 14i along a, 5.4 + 9.4i along b and 4.1 + 9.3i along c. Depending on the polarisation, it reflects 57% along a, 35% along b and 35% along c, a contrast of 22 points.", "Between 0.5 and 5 eV, a small sphere of it in water absorbs with its most prominent peak at 2.64 eV, where its cross-section for each volume is 34 μm² per μm³ and ε is −0.34 + 4.0i for the polarisation that absorbs most. By 5 eV that cross-section has risen further, to 59. The sphere's plasmon needs ε₁ near −3.5 and a small ε₂.", "From 4.55 eV to 7.20 eV, ε₁ is negative for one polarisation and positive for another, and that is the widest of several such stretches. But to count as hyperbolic it has to be larger in size than ε₂ in both, and no such range is 0.05 eV wide. Within that stretch it comes nearest at 5.47 eV, where ε is 0.20 + 3.8i along a, 1.5 + 6.4i along b and −1.2 + 5.4i along c.", "The remaining notes are on the crystal's structure and ground state.", "The magnetic order is undecided, since no order with opposed spins was tried. DFT often gives a metal weak moments that the real one lacks, so this one's may not be real."]}, "run_times": {"this_property": ["r²SCAN single point with independent-particle optics (4 atoms, 2,400 k-points, 1,200-point k-mesh for the optics, 64 bands, k·p interpolation between the k-points, spin-polarised): 33 s on 16 vCPUs (AMD EPYC)."]}}